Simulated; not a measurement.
{"fragment": "HCN", "formula": "CHN", "covered_by": "Si*, 24 in the cell, or 17.7 a nm²", "face": "Mo₃Si(110)", "about": "Part of a network of reactions for the thermal atomic layer deposition of Mo3Si on itself. The slab was cut from the crystal at rev-vdW-DF2's lattice (a = 4.891 Å), and is 6.7 Å thick, with its lowest 44% of atoms held and Si outermost. In rev-vdW-DF2 it had the lowest surface energy of 15 endings of 5 low-index faces that aren't polar, each in its smallest cell, at chemical potentials midway between those of the film's equilibria with its two neighbouring solids. In rev-vdW-DF2's tests of this slab with Cl, CO and an adatom, a finer k-mesh than the energies' moved an energy of adsorption by up to 0.008 eV (0.5%), a wider cell (where the site was the same) by 0.005 eV (0.3%), and more held layers by 0.05 eV (3.1%), where the percentages are of those energies' mean size.", "method": "Plane-wave PAW DFT in our DFT code. rev-vdW-DF2 made the structures and vibrations, from starts that learned potentials proposed, and r²SCAN+rVV10, optB88-vdW and RPBE are single points on those structures. optB88-vdW is close kin to rev-vdW-DF2, so their agreement shows little. RPBE has no dispersion, so it binds large fragments too weakly, to the slab and to each other. A star marks what is adsorbed. Energies are electronic, with no zero-point energy unless they say so. PET-MAD ran with D3 dispersion. The slab is Mo48Si24, with its lowest 32 atoms held, in a cell of 1.35 nm² by 25 Å, with a dipole correction. Its k-mesh is 2×2 shifted for structures and 3×3 shifted for energies, which are extrapolated from a Gaussian smearing of 0.2 eV. Each energy had a search for lower electronic states. rev-vdW-DF2's also tested for a magnet, and the other methods have spin only where it found one. In a bond or a structure the slab's atoms are marked (s) and the layer's (l), and z is from the slab's highest atom under the layer alone. Atoms count as bonded within 1.22 times the sum of their covalent radii plus 0.1 Å, and hollows of different stacking aren't told apart. Wavenumbers are with the slab held still, so by the reduced mass the stretch of a bond to one of its atoms is too low, by up to about half where that atom is much the lighter. The layer is held still too, so the stretch of a heavy atom's bond to one of its light atoms can be several times too low. The layer serves as the surface. Its atoms stay near their places in the lowest arrangement found in which all touch the slab, and none of the slab's moves by over about 1.8 Å. Each energy is taken against that layer alone. Whatever the equation names is added to the whole layer. Whether such a layer would form, or last at a process's temperature, isn't tested here.", "the_layer_alone_in_rev-vdW-DF2": {"copies_by_their_bonds": {"Si to 1 Si": 7, "Si to 3 Mo and 2 Si": 5, "Si to 2 Mo and 2 Si": 4, "Si to 1 Mo": 3, "Si to 2 Mo and 1 Si": 2, "Si to 3 Mo and 1 Si": 2, "Si to 3 Mo and 3 Si": 1}, "contacts_of_bonding_length_between_copies": {"Si–Si": 40}}, "known_errors": ["Against 9 binding energies of H, O and small molecules on Ru, Rh and Ir, derived from measurements, the mean absolute error was 0.33 eV (29% of the mean size) in rev-vdW-DF2, 0.49 (43%) in r²SCAN+rVV10, 0.33 (29%) in optB88-vdW and 0.29 (25%) in RPBE. In rev-vdW-DF2, all of them were too strong. RPBE's error is mostly that of NH₃ and two alkanes, which it binds too weakly or not at all. In rev-vdW-DF2, 7 differences between them of over 0.2 eV (0.61 on average) were 25% off, and 100% had the right sign. So rev-vdW-DF2 missed our pass mark (0.2 eV and 25%, with differences under 50% off and 85% right in sign). Trends between faces are barely tested. No measured case had a halogen, a precursor or a large ligand, or was on Mo or a compound.", "That check is of clean faces. Among spectators only two values were checked, water's binding among O on Ru and CO's barrier to burning among O on Rh (with 0.44 of a layer, against the measured 0.5), and the mean absolute error was 0.18 eV (20% of the mean size) in rev-vdW-DF2, 0.33 (37%) in r²SCAN+rVV10, 0.18 (21%) in optB88-vdW and 0.27 (30%) in RPBE. These are too few for a pass.", "A lower arrangement may exist. A fragment that is no step's reactant has seldom had such a start.", "Of 161 random states and tops on covered faces, a search twice as long from another seed found one lower by over 0.1 eV for 29 (18%), by 1.12 eV at most, and only a higher one for 25. It found one for 1 of the 2 that had none.", "In 14 random cases with no spin in the narrower cells, VASP's r²SCAN+rVV10 gave the saddles' heights over their two ends within 0.008 eV of this program's on average (1.0% of their mean size), and 0.04 eV at worst."], "search": "The learned potential PET-MAD relaxed 40 starts, and then 16 changes to the lowest. Another learned potential relaxed the lowest again, with more starts. DFT relaxed 5 of the proposed structures.", "reaction": "HCN(g) → HCN*", "its_energy_eV": {"covered": {"rev-vdW-DF2": -1.46, "r²SCAN+rVV10": -1.56, "optB88-vdW": -1.44, "RPBE": -0.67, "range": "0.89 eV, 69% of their mean size (0.12 eV without RPBE)", "signs": "agree"}, "clean": {"rev-vdW-DF2": -1.54, "r²SCAN+rVV10": -1.59, "optB88-vdW": -1.44, "RPBE": -0.67}}, "rise_from_the_clean_face_eV": {"rev-vdW-DF2": 0.09, "r²SCAN+rVV10": 0.03, "optB88-vdW": 0.0, "RPBE": 0.0, "range": "0.09 eV, of values near zero (0.09 eV without RPBE)", "signs": "too near zero to tell"}, "in_rev-vdW-DF2": {"bonded": "C to 2 Si; N to 2 Si", "bonded_on_the_clean_face": "C to 1 Mo and 1 Si; N to 2 Mo and 1 Si", "bonds_to_the_slab_Å": {"C1–Si(l)": [1.93, 1.97], "N3–Si(l)": [1.77, 1.81]}, "own_bonds_Å": {"C1–H2": 1.1, "C1–N3": 1.5}, "bader_charge_e": -2.61, "bader_charges_e": {"C1": -0.91, "H2": 0.05, "N3": -1.75}, "work_function_eV": {"the_layer_alone": 4.65, "with_it": 4.62}, "wavenumbers_cm-1": "324 388 514 554 684 862 888 1144 2936", "structure_Å": "C1 0.00 0.00 3.04; H2 -0.32 -0.35 4.04; N3 0.99 1.12 3.13; Si(l) 1.07 -1.33 2.06; Si(l) -1.50 0.46 1.91; Si(l) 0.69 2.87 3.10; Si(l) 2.44 0.53 2.24"}, "run_times": ["a search for a fragment's layers with the learned potential PET-MAD (104 atoms): 2,033 s on 16 vCPUs (AMD EPYC).", "anneals by molecular dynamics, and relaxations with a learned potential, and not DFT (96 atoms): 96 s on one shared H100.", "relaxations with a learned potential, and not DFT, 2 runs (96 to 99 atoms): 3 to 11 s each on one shared H100.", "rev-vdW-DF2 relaxation of a slab in our DFT code, 10 runs (96 to 99 atoms): 86 to 446 s each on 16 vCPUs (AMD EPYC, Intel Xeon).", "rev-vdW-DF2 single point on a slab in our DFT code, with a search for lower electronic states, 5 runs (96 to 99 atoms): 51 to 782 s each on 16 vCPUs (AMD EPYC, Intel Xeon).", "a search for a fragment's poses with the learned potential PET-MAD (99 atoms): 218 s on 16 vCPUs (AMD EPYC).", "r²SCAN+rVV10 single point on a slab in our DFT code, with a search for lower electronic states, 2 runs (96 to 99 atoms): 280 to 284 s each on 16 vCPUs (AMD EPYC).", "optB88-vdW single point on a slab in our DFT code, with a search for lower electronic states, 2 runs (96 to 99 atoms): 72 to 88 s each on 16 vCPUs (AMD EPYC).", "RPBE single point on a slab in our DFT code, with a search for lower electronic states, 2 runs (96 to 99 atoms): 63 to 104 s each on 16 vCPUs (Intel Xeon).", "rev-vdW-DF2 force constants of an adsorbate by finite differences in our DFT code (99 atoms): 508 s on 16 vCPUs (Intel Xeon)."]}